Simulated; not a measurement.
{"material": "amorphous Ga₀.₇La₀.₃O₁.₅ on monolayer WS₂", "family": "amorphous insulators on monolayer channels", "design": {"channel": "WS2", "host": "Ga", "guest": "La", "share": 0.3, "nitrogen": 0}, "what": "one periodic stack of amorphous Ga₀.₇La₀.₃O₁.₅ and monolayer WS₂, with two interfaces", "formula": "Ga35La15W12H8O79S24", "method": "A stack is periodic, with one perfect trigonal prismatic sheet of 12 formula units between the two faces of a film of the insulator. The film was melted and quenched alone by the learned potential PET-MAD, with every mass set to 25 u, and four hydrogens on each face, which extra anions balance (two H₂O in an oxide). Restraints kept it within 21 Å, the anions apart, and each hydrogen on an anion near its face. That potential, with D3's dispersion, laid the sheet on the film and set the stack's height. Then r²SCAN+rVV10 relaxed its atoms for up to about eight steps at Γ, and r²SCAN at one other k-point lined up the sheet and the film's middle by the potentials at their atoms. The insulator's edges are medians over 6 cells of the glass alone, which PET-MAD quenched and r²SCAN relaxed. They are from PBE0 with 1/ε∞ of exact exchange, in one snapshot of PET-MAD's zero-point and 300 K vibrations. The sheet is cut from the 2H crystal, as r²SCAN+rVV10 relaxes that. Its edges are the free sheet's in HSE06, each moved as spin–orbit coupling moves r²SCAN's. The code is our DFT code, but for the crystal, the spin–orbit shifts and the glass's ε∞, which are VASP's.", "check_against_measurements": {"summary": "This method failed its check, against 20 barriers for holes by photoemission on MoS₂ and WS₂ of one or more layers. A change of insulator was 1.31 eV off (root mean square), where 0.5 was allowed and predicting no change gives 1.28. The values were 1.0 eV off, and the worst, one each of TiO₂ and ZnO, 2.5 eV. Three changes of channel on silica were 0.95 eV off, against 0.57. Six conduction edges by internal photoemission were from 0.4 eV too low to 1.4 eV too high. These figures are from before hydrogen was tethered to the anions in the melt. The channel's gap, which the barrier for electrons subtracts, is unchecked, as are the density, the permittivity and the bonds.", "properties": {}}, "caveats": ["The barriers rest on the dipoles of the film's faces, which the potential and the assumed amount of hydrogen set, and the standard errors leave that out. The potential feels no long-range field, and nothing keeps a film unpolarised. So a stack's barriers are for the film's middle, between faces whose own can differ by 2 eV. An insulator that is grown on a sheet may meet it quite differently, and its screening of the sheet's gap isn't included.", "A stack has a gap if r²SCAN gives it over 0.3 eV at its one k-point. The others are averaged in, and the mean is unsound if they are the majority.", "By our own rule, a cell is partly crystallised if its cations' strongest Bragg peak is over half a perfect crystal's. Glassy ones have 0.15 to 0.4 of it, and some lie between.", "The hybrid's gaps of these glasses can miss those of real films by about 2 eV either way. Silica's is 9.9 eV against a measured 8.9 (Afanas'ev and Stesmans, 2000).", "The quick quench leaves defects in some films, such as molecules of water, or silicon with under four anions."], "this_stack": {"electron_barrier_ev": 1.279, "hole_barrier_ev": 1.696, "r2scan_gap_at_one_k_point_ev": 2.221}, "mean_of_all_stacks": {"electron_barrier_ev": 1.283, "hole_barrier_ev": 1.693, "percent_with_a_gap": 100.0}, "partly_crystallised": false, "strongest_bragg_peak_of_the_cations": 0.215, "closest_pair_across_without_hydrogen": {"atoms": "S–O", "angstrom": 2.76}, "hydrogens_on_no_anion": 0, "quench_ps": 15.3, "structure_from_learned_potential": {"lattice_angstrom": [[10.97, 0.0, 0.0], [-5.485, 9.5, 0.0], [0.0, 0.0, 25.7]], "sites_fractional": [["W", 0.183, 0.6859, 0.0461], ["S", 0.8491, 0.3515, 0.9862], ["S", 0.8506, 0.3534, 0.1079], ["W", 0.3489, 0.0191, 0.0463], ["S", 0.0159, 0.6861, 0.9855], ["S", 0.0181, 0.6876, 0.1072], ["W", 0.1837, 0.188, 0.0457], ["S", 0.8495, 0.8533, 0.9865], ["S", 0.8516, 0.8532, 0.1082], ["W", 0.3504, 0.5199, 0.0464], ["S", 0.0152, 0.1858, 0.986], ["S", 0.0187, 0.1878, 0.1078], ["W", 0.5175, 0.852, 0.0471], ["S", 0.1834, 0.5198, 0.9851], ["S", 0.1843, 0.521, 0.1071], ["W", 0.5166, 0.3543, 0.0472], ["S", 0.1832, 0.0194, 0.985], ["S", 0.183, 0.0229, 0.1056], ["W", 0.6835, 0.6864, 0.0477], ["S", 0.3518, 0.3545, 0.9853], ["S", 0.3493, 0.3533, 0.1073], ["W", 0.8514, 0.02, 0.048], ["S", 0.5182, 0.6867, 0.9862], ["S", 0.5159, 0.6855, 0.1079], ["W", 0.6841, 0.1854, 0.0475], ["S", 0.3515, 0.8532, 0.9858], ["S", 0.35, 0.8526, 0.1063], ["W", 0.8503, 0.5199, 0.0469], ["S", 0.5174, 0.1878, 0.9875], ["S", 0.5159, 0.1853, 0.107], ["W", 0.0167, 0.8533, 0.0464], ["S", 0.6839, 0.5207, 0.9867], ["S", 0.6837, 0.5189, 0.1084], ["W", 0.0175, 0.353, 0.0467], ["S", 0.6854, 0.0188, 0.988], ["S", 0.6833, 0.019, 0.1085], ["Ga", 0.3791, 0.0656, 0.2231], ["La", 0.0896, 0.21, 0.5205], ["Ga", 0.8336, 0.4046, 0.7095], ["O", 0.7982, 0.4048, 0.7769], ["O", 0.2765, 0.0243, 0.2925], ["Ga", 0.3167, 0.9181, 0.7126], ["O", 0.2172, 0.0236, 0.4853], ["O", 0.718, 0.4666, 0.4132], ["O", 0.9632, 0.4416, 0.2591], ["O", 0.2132, 0.2765, 0.2825], ["O", 0.9103, 0.9653, 0.4807], ["La", 0.1786, 0.0997, 0.6789], ["La", 0.5584, 0.7259, 0.3667], ["O", 0.9995, 0.836, 0.5621], ["Ga", 0.6042, 0.9225, 0.5942], ["Ga", 0.6348, 0.099, 0.4206], ["Ga", 0.64, 0.0183, 0.7282], ["Ga", 0.8826, 0.1904, 0.6437], ["Ga", 0.3463, 0.4455, 0.7486], ["O", 0.9063, 0.211, 0.5731], ["O", 0.4413, 0.4889, 0.6825], ["O", 0.7502, 0.9788, 0.643], ["O", 0.4705, 0.0079, 0.4612], ["O", 0.1994, 0.487, 0.749], ["La", 0.2247, 0.9048, 0.5694], ["Ga", 0.0581, 0.2972, 0.7343], ["O", 0.4459, 0.2573, 0.4219], ["O", 0.0084, 0.4853, 0.3851], ["O", 0.7077, 0.6826, 0.6464], ["O", 0.196, 0.8757, 0.657], ["O", 0.6717, 0.9711, 0.5273], ["Ga", 0.1615, 0.105, 0.3103], ["O", 0.8482, 0.0802, 0.8783], ["Ga", 0.4082, 0.1352, 0.4757], ["O", 0.6803, 0.3955, 0.6683], ["O", 0.2262, 0.9173, 0.1961], ["O", 0.6962, 0.4113, 0.3084], ["O", 0.6161, 0.7143, 0.4565], ["O", 0.6765, 0.9617, 0.4073], ["O", 0.7943, 0.383, 0.5532], ["O", 0.0875, 0.633, 0.5841], ["Ga", 0.1145, 0.8263, 0.2492], ["La", 0.7917, 0.573, 0.8356], ["O", 0.2779, 0.7607, 0.5122], ["O", 0.3311, 0.5744, 0.313], ["Ga", 0.7414, 0.1926, 0.5409], ["O", 0.2584, 0.8833, 0.3932], ["O", 0.9465, 0.8982, 0.7094], ["O", 0.2837, 0.0372, 0.7512], ["Ga", 0.1957, 0.9461, 0.811], ["La", 0.7974, 0.2616, 0.847], ["Ga", 0.167, 0.4994, 0.4179], ["Ga", 0.6285, 0.5281, 0.6929], ["O", 0.7739, 0.7369, 0.3494], ["O", 0.4534, 0.7609, 0.8338], ["Ga", 0.7202, 0.9035, 0.4709], ["Ga", 0.9404, 0.7334, 0.7301], ["La", 0.1832, 0.634, 0.8223], ["O", 0.6759, 0.8686, 0.7424], ["O", 0.2575, 0.7506, 0.7435], ["O", 0.4908, 0.5357, 0.792], ["Ga", 0.4064, 0.2797, 0.5839], ["O", 0.6709, 0.852, 0.2792], ["O", 0.7589, 0.2235, 0.4672], ["Ga", 0.5834, 0.7247, 0.8039], ["O", 0.5948, 0.0927, 0.5903], ["O", 0.737, 0.1917, 0.6886], ["O", 0.1036, 0.457, 0.4883], ["Ga", 0.9169, 0.8047, 0.4973], ["O", 0.1481, 0.7055, 0.2864], ["Ga", 0.4793, 0.9386, 0.8402], ["Ga", 0.294, 0.2955, 0.4062], ["La", 0.0053, 0.2929, 0.3151], ["O", 0.4951, 0.2497, 0.5293], ["La", 0.8868, 0.4758, 0.4712], ["O", 0.5068, 0.4748, 0.5775], ["Ga", 0.1936, 0.5812, 0.5426], ["O", 0.024, 0.7799, 0.7961], ["O", 0.9724, 0.5147, 0.8597], ["O", 0.5426, 0.0605, 0.2282], ["Ga", 0.4389, 0.5711, 0.6144], ["La", 0.5576, 0.4897, 0.4826], ["O", 0.6048, 0.0601, 0.7923], ["La", 0.8965, 0.6118, 0.3453], ["Ga", 0.7697, 0.8486, 0.682], ["O", 0.9379, 0.7745, 0.2659], ["O", 0.5756, 0.0613, 0.8932], ["O", 0.9568, 0.6076, 0.6889], ["O", 0.7767, 0.1652, 0.2851], ["O", 0.9762, 0.0433, 0.2997], ["O", 0.6526, 0.3629, 0.8785], ["Ga", 0.3176, 0.7113, 0.2786], ["Ga", 0.8393, 0.8597, 0.2942], ["O", 0.335, 0.6696, 0.4151], ["O", 0.4873, 0.4971, 0.2341], ["O", 0.453, 0.8807, 0.3148], ["La", 0.8497, 0.589, 0.5979], ["O", 0.4165, 0.1852, 0.642], ["O", 0.3817, 0.7162, 0.2136], ["O", 0.4915, 0.9899, 0.6854], ["La", 0.9092, 0.9913, 0.8088], ["Ga", 0.3378, 0.8188, 0.4467], ["Ga", 0.6253, 0.9892, 0.2732], ["Ga", 0.5814, 0.3434, 0.3667], ["O", 0.5584, 0.1468, 0.3625], ["Ga", 0.3772, 0.4423, 0.2918], ["Ga", 0.1393, 0.9441, 0.422], ["O", 0.0141, 0.1694, 0.6789], ["O", 0.9925, 0.7704, 0.4362], ["O", 0.2904, 0.8826, 0.8494], ["O", 0.1569, 0.3417, 0.3884], ["Ga", 0.3864, 0.9925, 0.343], ["O", 0.4483, 0.4175, 0.3553], ["O", 0.3001, 0.347, 0.4754], ["O", 0.2123, 0.1734, 0.5843], ["O", 0.466, 0.7505, 0.6157], ["O", 0.1502, 0.0743, 0.8384], ["O", 0.2516, 0.4956, 0.5909], ["O", 0.4722, 0.2562, 0.2189], ["O", 0.748, 0.6252, 0.7467], ["O", 0.9242, 0.2031, 0.7831], ["O", 0.7918, 0.6176, 0.5112], ["La", 0.7196, 0.3132, 0.2353], ["O", 0.2148, 0.2579, 0.7511], ["O", 0.7448, 0.7733, 0.8393], ["La", 0.1776, 0.6134, 0.6675], ["O", 0.9814, 0.3829, 0.6806], ["O", 0.1785, 0.1007, 0.3822], ["Ga", 0.5765, 0.1768, 0.6514], ["H", 0.3624, 0.7715, 0.1893], ["H", 0.4445, 0.3282, 0.2151], ["H", 0.4772, 0.5698, 0.2165], ["H", 0.0386, 0.5403, 0.2601], ["H", 0.2009, 0.1577, 0.8161], ["H", 0.5129, 0.0719, 0.9163], ["H", 0.7907, 0.0201, 0.9061], ["H", 0.5546, 0.3092, 0.8872]]}, "structure_after_r2scan": {"lattice_angstrom": [[10.97, 0.0, 0.0], [-5.485, 9.5, 0.0], [0.0, 0.0, 25.7]], "sites_fractional": [["W", 0.2144, 0.7126, 0.0476], ["S", 0.8812, 0.3788, 0.9861], ["S", 0.882, 0.3802, 0.1086], ["W", 0.3812, 0.0462, 0.0477], ["S", 0.0486, 0.7136, 0.9862], ["S", 0.0476, 0.7125, 0.1085], ["W", 0.216, 0.2148, 0.0465], ["S", 0.8822, 0.8804, 0.9868], ["S", 0.8831, 0.88, 0.1093], ["W", 0.3824, 0.5472, 0.0474], ["S", 0.0478, 0.213, 0.9862], ["S", 0.0507, 0.2149, 0.1087], ["W", 0.5488, 0.8792, 0.0483], ["S", 0.2152, 0.5468, 0.9861], ["S", 0.2149, 0.5458, 0.1085], ["W", 0.549, 0.3812, 0.0474], ["S", 0.2155, 0.0465, 0.9859], ["S", 0.2152, 0.0501, 0.1075], ["W", 0.7158, 0.7139, 0.048], ["S", 0.3834, 0.3817, 0.9858], ["S", 0.3818, 0.3803, 0.1082], ["W", 0.8833, 0.047, 0.0484], ["S", 0.5497, 0.7144, 0.9866], ["S", 0.5485, 0.7123, 0.1092], ["W", 0.7159, 0.2126, 0.0477], ["S", 0.3818, 0.8787, 0.987], ["S", 0.3816, 0.8798, 0.1082], ["W", 0.8817, 0.5466, 0.0471], ["S", 0.5484, 0.2137, 0.9876], ["S", 0.55, 0.2139, 0.108], ["W", 0.0491, 0.8804, 0.0476], ["S", 0.7157, 0.5484, 0.9864], ["S", 0.7157, 0.5464, 0.1089], ["W", 0.0487, 0.3798, 0.0473], ["S", 0.716, 0.0449, 0.9883], ["S", 0.716, 0.0466, 0.1096], ["Ga", 0.3695, 0.0573, 0.2237], ["La", 0.0786, 0.1963, 0.5215], ["Ga", 0.8262, 0.3995, 0.7087], ["O", 0.7844, 0.3966, 0.7758], ["O", 0.2668, 0.0153, 0.2922], ["Ga", 0.3126, 0.9132, 0.7126], ["O", 0.2063, 0.0138, 0.4847], ["O", 0.7077, 0.4574, 0.4136], ["O", 0.9531, 0.4338, 0.2581], ["O", 0.2069, 0.2673, 0.2817], ["O", 0.8982, 0.9549, 0.4805], ["La", 0.1748, 0.0953, 0.6793], ["La", 0.5478, 0.7162, 0.3664], ["O", 0.9864, 0.8249, 0.5615], ["Ga", 0.5973, 0.9153, 0.5949], ["Ga", 0.6247, 0.0902, 0.4197], ["Ga", 0.639, 0.0168, 0.7292], ["Ga", 0.8763, 0.1855, 0.6427], ["Ga", 0.3373, 0.4368, 0.7491], ["O", 0.8968, 0.2023, 0.5719], ["O", 0.4321, 0.4808, 0.6828], ["O", 0.745, 0.9733, 0.6431], ["O", 0.4598, 0.9986, 0.4598], ["O", 0.1899, 0.4781, 0.7491], ["La", 0.212, 0.8953, 0.569], ["Ga", 0.0492, 0.2892, 0.7327], ["O", 0.434, 0.2477, 0.4217], ["O", 0.9981, 0.4781, 0.3853], ["O", 0.6978, 0.676, 0.646], ["O", 0.1906, 0.8695, 0.6571], ["O", 0.6603, 0.9608, 0.5272], ["Ga", 0.1511, 0.0961, 0.3103], ["O", 0.8502, 0.0809, 0.8779], ["Ga", 0.3974, 0.1252, 0.4751], ["O", 0.6732, 0.3911, 0.668], ["O", 0.2188, 0.908, 0.1955], ["O", 0.684, 0.4053, 0.3087], ["O", 0.6049, 0.7041, 0.4561], ["O", 0.6644, 0.9512, 0.4069], ["O", 0.7841, 0.3733, 0.5533], ["O", 0.0777, 0.6246, 0.5839], ["Ga", 0.107, 0.8198, 0.2494], ["La", 0.7862, 0.5684, 0.8332], ["O", 0.2672, 0.7523, 0.5119], ["O", 0.3185, 0.5645, 0.3125], ["Ga", 0.7304, 0.1829, 0.5404], ["O", 0.2468, 0.873, 0.3927], ["O", 0.9402, 0.8957, 0.709], ["O", 0.2789, 0.0314, 0.7513], ["Ga", 0.1914, 0.9413, 0.8112], ["La", 0.7898, 0.2542, 0.8441], ["Ga", 0.1568, 0.4907, 0.4175], ["Ga", 0.6207, 0.5225, 0.6929], ["O", 0.7645, 0.731, 0.3495], ["O", 0.4507, 0.7566, 0.8347], ["Ga", 0.708, 0.8935, 0.4707], ["Ga", 0.9356, 0.7314, 0.7293], ["La", 0.1805, 0.6289, 0.8218], ["O", 0.668, 0.8618, 0.7427], ["O", 0.2513, 0.7451, 0.7431], ["O", 0.4839, 0.5302, 0.7916], ["Ga", 0.3993, 0.2704, 0.5837], ["O", 0.6607, 0.8426, 0.2777], ["O", 0.7488, 0.2143, 0.4664], ["Ga", 0.5783, 0.7199, 0.8028], ["O", 0.5871, 0.0845, 0.5908], ["O", 0.7318, 0.1874, 0.688], ["O", 0.0946, 0.4497, 0.4879], ["Ga", 0.9038, 0.7934, 0.4966], ["O", 0.137, 0.6967, 0.2866], ["Ga", 0.4748, 0.9333, 0.8413], ["Ga", 0.2823, 0.2862, 0.4064], ["La", 0.9965, 0.2848, 0.3141], ["O", 0.4855, 0.239, 0.5286], ["La", 0.877, 0.4657, 0.4716], ["O", 0.4963, 0.4652, 0.577], ["Ga", 0.1843, 0.5728, 0.5426], ["O", 0.0167, 0.7785, 0.7958], ["O", 0.967, 0.507, 0.8573], ["O", 0.5326, 0.0522, 0.2286], ["Ga", 0.4306, 0.5631, 0.6145], ["La", 0.5459, 0.4797, 0.4826], ["O", 0.5964, 0.0556, 0.7927], ["La", 0.8868, 0.6059, 0.3462], ["Ga", 0.7611, 0.8414, 0.6822], ["O", 0.9311, 0.77, 0.2664], ["O", 0.5732, 0.0545, 0.8953], ["O", 0.9498, 0.6031, 0.689], ["O", 0.7656, 0.1548, 0.2859], ["O", 0.9666, 0.0368, 0.2996], ["O", 0.6472, 0.3585, 0.8786], ["Ga", 0.3068, 0.703, 0.279], ["Ga", 0.8293, 0.8527, 0.2939], ["O", 0.3254, 0.6602, 0.4149], ["O", 0.4838, 0.4924, 0.2365], ["O", 0.443, 0.8719, 0.3154], ["La", 0.8395, 0.5794, 0.5981], ["O", 0.4105, 0.1791, 0.6422], ["O", 0.3741, 0.7174, 0.2138], ["O", 0.4881, 0.9851, 0.6865], ["La", 0.906, 0.9842, 0.8084], ["Ga", 0.3273, 0.8092, 0.4464], ["Ga", 0.6139, 0.979, 0.2735], ["Ga", 0.5705, 0.3356, 0.3673], ["O", 0.5482, 0.1393, 0.3617], ["Ga", 0.3677, 0.4341, 0.2927], ["Ga", 0.1279, 0.9338, 0.4217], ["O", 0.0167, 0.172, 0.6746], ["O", 0.9798, 0.7599, 0.4352], ["O", 0.2862, 0.8782, 0.8498], ["O", 0.1459, 0.3328, 0.3876], ["Ga", 0.3762, 0.9837, 0.3435], ["O", 0.4386, 0.4125, 0.3566], ["O", 0.2878, 0.3369, 0.4755], ["O", 0.2051, 0.1601, 0.5835], ["O", 0.4584, 0.7431, 0.6162], ["O", 0.1471, 0.0695, 0.8396], ["O", 0.2431, 0.4893, 0.5915], ["O", 0.4616, 0.2469, 0.2161], ["O", 0.7421, 0.6241, 0.7459], ["O", 0.9048, 0.185, 0.7774], ["O", 0.7806, 0.6066, 0.5111], ["La", 0.7086, 0.3039, 0.2379], ["O", 0.204, 0.2492, 0.7524], ["O", 0.7394, 0.7681, 0.839], ["La", 0.1706, 0.6072, 0.6672], ["O", 0.9744, 0.379, 0.6802], ["O", 0.1682, 0.0909, 0.3819], ["Ga", 0.5693, 0.1688, 0.6517], ["H", 0.3547, 0.7776, 0.1922], ["H", 0.4334, 0.3186, 0.2158], ["H", 0.4808, 0.5705, 0.2201], ["H", 0.0269, 0.5331, 0.2607], ["H", 0.1968, 0.1533, 0.8175], ["H", 0.5144, 0.0847, 0.9123], ["H", 0.7868, 0.0185, 0.9041], ["H", 0.5461, 0.3084, 0.8811]]}, "definitions": "The barrier for holes is the channel's valence edge less the insulator's, and that for electrons is the insulator's conduction edge less the channel's. By our own rule, the glass's valence edge passes over one filled level for every 20 anions, which in oxides usually puts it 0.2 to 0.7 eV under the highest, and with nitrogen can put it further. Its conduction edge passes over up to as many empty levels that are spread over fewer than ten atoms.", "run_times": ["r²SCAN and HSE06 on the channel in our DFT code, 2 runs (3 to 12 atoms): 22 to 28 s each on 16 vCPUs (AMD EPYC, Intel Xeon).", "melt, quench and vibrations of the glass with PET-MAD, 6 runs (110 atoms): 2,266 to 2,457 s each on 4 vCPUs (AMD EPYC).", "r²SCAN relaxation of the glass in our DFT code, 6 runs (110 atoms): 172 to 294 s each on 16 vCPUs (AMD EPYC, Intel Xeon).", "levels of the glass in our DFT code, once with HSE06 and twice with dielectric-dependent PBE0, 6 runs (110 atoms): 344 to 837 s each on 16 vCPUs (AMD EPYC, Intel Xeon).", "melt and quench of the film with PET-MAD, 16 runs (137 atoms): 1,818 to 2,913 s each on 4 vCPUs (AMD EPYC).", "relaxation of the sheet on the film with PET-MAD and D3, 16 runs (173 atoms): 175 to 677 s each on 4 vCPUs (AMD EPYC, Intel Xeon).", "r²SCAN+rVV10 relaxation of the stack in our DFT code, 16 runs (173 atoms): 71 to 348 s each on 16 vCPUs (AMD EPYC, Intel Xeon)."]}